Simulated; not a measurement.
{"formula": "Zn2P2S6", "space_group": "C2/m", "property": "Bader charges", "method": {"name": "r²SCAN+rVV10, with Bader's analysis of the density", "program": "our DFT code", "known_error": "In our tests on over 100 crystals, our DFT code's and VASP's mean charges of an element differed by 0.01 e in the median, and by about 0.3 e at most, in perchlorates, where our DFT code's match a calculation with all the electrons."}, "notes": ["A Bader charge is not an oxidation state: in a salt it's usually smaller, and in an alloy it also counts how the atoms share the space.", "Our own script averages the atoms' charges, and gives any maximum of the density on a bond between two like atoms of a non-metal or metalloid to those atoms.", "The remaining notes are on the crystal's structure and ground state.", "The gap in r²SCAN+rVV10 is typically 20 to 30% too narrow, by our tests."], "structure": {"cell": {"a": 5.945, "b": 10.297, "c": 6.757, "beta": 106.93}, "sites": [["Zn", "4g", 0, 0.1674, 0], ["P", "4i", 0.4434, 0, 0.8303], ["S", "4i", 0.2505, 0, 0.2462], ["S", "8j", 0.2474, 0.3345, 0.2474]], "relaxed_in": "r²SCAN+rVV10", "starting_structure": "a calculated one from the Materials Project"}, "values": {"mean_charges_e": {"Zn": 1.01, "P": 1.28, "S": -0.76}, "mean_basin_volumes_Å3": {"Zn": 11.2, "P": 10.7, "S": 25.7}}, "ground_state": {"method": "r²SCAN+rVV10", "program": "our DFT code", "energy_above_hull_meV_per_atom": 0, "magnetic_order": "none"}, "run_times": {"this_property": ["Our DFT code, r²SCAN+rVV10 single point with Bader charges (10 atoms, 192 k-points): 24 s on 4 vCPUs (Intel Xeon)."]}}